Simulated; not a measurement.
{"material": "amorphous SiO₂/largely crystalline HfO₂ with an oxide layer of 50% La and 50% Pm", "family": "dipole layers between amorphous silica and largely crystalline hafnia", "design": {"dopant": "La", "codopant": "Pm", "share": 50}, "added_cations_1e14_per_cm2": {"La": 3.63, "Pm": 3.63}, "method": "Learned potentials made this structure. NEP89 quenched the two films, and PET-MAD relaxed them, and then, with every mass set to 25 u, melted the middle of the stack at 5000 K, held it at 3200 K for 4.5 ps, cooled it to 1400 K in 9 ps and then to 100 K, and relaxed it. r²SCAN in our DFT code at 500 eV (PAW, Γ point, dipole correction) then relaxed it for up to 12 steps, towards 0.12 eV/Å. Atoms tagged 0 stayed where the potentials put them, and those tagged 2 moved as one body. The undoped stacks' and crystalline oxides' values were calculated beforehand in our DFT code, with the same PAW files. A threshold shift is the vacuum step of a blank, which is the same stack with a layer of HfO₂, less this stack's. The learned potential is poor for open 4f shells, so it melted La in place of Pm, and only the DFT relaxation tells the two apart. There Pm is trivalent, with its 4f electrons held in the core, so their levels are left out of the gap.", "check_against_measurements": "This method missed its check: for six elements, differences between mean shifts were 0.32 V off, where 0.25 was allowed and predicting no change gives 0.44. That supports a large change's direction, and not its size. The other quantities are unchecked. No measured shift was compared for Pm.", "limits": "There is no silicon channel, gate metal or fixed charge, and the layer was put at the interface by hand. The potentials have no explicit long-range electrostatics. PET-MAD's energies favour large dipoles more than r²SCAN's do, so it probably exaggerates differences between layers. The slab's free faces can set its gap. The melt's height is fixed by an assumed volume for each oxide, which the added thickness mostly repeats.", "note": "This is one small glass. Its step scatters from glass to glass by 0.6 to 1.2 V, depending on the layer, so only the mean of many is a prediction. A state's shares are as our DFT code divides it among the atoms, and another division would give other shares.", "caution": "Some of these results are doubtful; see the notes after them.", "zero_of_the_shifts": "The blank only adds HfO₂ to HfO₂, which should shift nothing, yet its vacuum step lies 0.26 ± 0.05 V from that of the stack with no layer, for an unknown cause. So the zero of these shifts is unsure by about that much, and those from the blank were mostly more negative than the measured ones.", "threshold_shift_of_all_cells_V": {"mean": -0.675, "standard_error": 0.064, "cells": 128, "mean_from_the_stack_with_no_layer": -0.411}, "r2SCAN": {"vacuum_step_hafnia_less_silica_eV": -1.203, "slab_gap_eV": 4.173, "highest_filled_state_shares": {"O": 0.93, "Si": 0.02, "Hf": 0.0, "La": 0.03, "Pm": 0.01}, "lowest_empty_state_shares": {"O": 0.4, "Si": 0.0, "Hf": 0.6, "La": 0.0, "Pm": 0.0}, "threshold_shift_V": -0.385, "largest_force_left_eV_per_angstrom": 0.196, "dopants": {"La": {"effective_coordination_number": 4.6, "oxygen_bond_angstrom": 2.352, "share_of_its_oxygens_on_Si": 0.44, "share_of_its_oxygens_on_Hf": 0.44}, "Pm": {"effective_coordination_number": 5.19, "oxygen_bond_angstrom": 2.363, "share_of_its_oxygens_on_Si": 0.47, "share_of_its_oxygens_on_Hf": 0.42}}, "Si_O_Si_bridges": 41, "oxygens_on_one_Si": 14, "O_O_bonds": 0}, "structure_from_the_learned_potentials": {"cell_angstrom": [10.5, 10.5, 29.0], "elements": "O Si O O Si O O O O O O O Si Si O O Si Si O O Si O O O O O O Si Si O Si Si O Si Si Si O Si O O O Si Si O O O O O Si Si O O Si Si O O O O O O Si O O O O Si O O O O Si O O O O Hf O O Hf O O O O O O O Hf O O O O O O Hf O O O O Hf O O O Hf Hf O O Hf Hf O O O O O O O O Hf O Hf O Hf Hf O Hf O Hf O Hf O Hf Hf O Hf O O Hf O Hf Hf O O Hf O Hf O La O O Pm O O O O La Pm Pm La La Pm O O O O O", "tags": "11101010001001110000010010011111101100010101111100010010000101001011001012222211221111222121212211221211112221111112122212222121211121212221121111111111111111111111", "positions_angstrom": [[4.757, 5.556, 9.777], [1.697, 8.412, 16.719], [0.54, 6.316, 11.404], [10.174, 3.996, 5.08], [4.313, 1.889, 10.891], [6.128, 1.006, 5.557], [5.598, 1.484, 9.998], [4.032, 7.667, 8.181], [0.287, 7.834, 7.395], [8.171, 8.088, 7.745], [3.162, 0.779, 10.863], [9.475, 1.37, 5.471], [5.433, 10.312, 6.452], [3.552, 4.563, 9.37], [9.512, 8.792, 9.794], [8.026, 1.224, 9.472], [9.619, 8.668, 8.145], [2.504, 10.096, 6.713], [2.319, 4.42, 5.458], [2.261, 8.677, 5.911], [0.765, 8.012, 5.851], [7.015, 6.794, 9.847], [1.303, 0.606, 6.34], [10.314, 9.224, 5.24], [6.515, 4.629, 11.405], [5.412, 8.695, 6.134], [7.575, 3.194, 5.381], [1.697, 7.524, 11.641], [5.485, 8.722, 11.566], [2.196, 5.302, 9.801], [5.952, 5.979, 10.753], [8.628, 1.459, 10.972], [10.267, 4.354, 9.693], [4.936, 7.294, 6.877], [7.389, 3.819, 12.509], [0.937, 4.835, 10.706], [6.409, 2.52, 7.684], [6.594, 1.3, 8.745], [6.242, 6.45, 7.324], [7.634, 2.26, 12.014], [8.523, 5.543, 8.303], [8.475, 8.983, 11.106], [10.264, 0.127, 6.124], [6.889, 9.197, 10.865], [10.093, 1.995, 10.853], [0.959, 8.765, 12.397], [3.675, 3.192, 10.148], [5.607, 7.082, 11.896], [9.132, 2.937, 5.788], [0.816, 5.0, 5.712], [6.099, 10.469, 7.935], [2.037, 8.101, 10.116], [6.217, 2.586, 6.059], [9.75, 4.507, 8.177], [0.436, 7.397, 16.477], [9.269, 3.171, 7.392], [0.504, 5.069, 7.31], [4.152, 6.164, 6.0], [0.719, 6.55, 5.147], [4.428, 8.959, 10.347], [3.755, 4.588, 6.231], [1.36, 3.823, 11.844], [2.544, 9.824, 8.305], [3.454, 4.271, 7.795], [3.228, 4.757, 15.016], [7.463, 6.754, 8.317], [4.607, 2.302, 12.429], [5.18, 9.466, 12.96], [3.888, 0.28, 6.311], [4.923, 3.544, 5.732], [3.293, 8.652, 9.245], [9.679, 10.195, 7.587], [2.135, 8.549, 18.255], [2.903, 2.412, 21.9], [0.177, 2.403, 22.095], [4.307, 7.653, 22.39], [2.935, 0.655, 23.851], [8.187, 0.655, 23.852], [10.499, 4.491, 18.49], [4.057, 4.142, 20.228], [0.171, 5.9, 22.099], [8.181, 4.154, 23.866], [0.974, 6.144, 19.061], [1.53, 9.823, 15.948], [6.019, 0.828, 16.383], [9.411, 2.63, 18.072], [9.554, 4.15, 22.391], [2.931, 4.152, 23.861], [0.496, 0.648, 23.91], [2.829, 7.567, 15.801], [2.894, 5.898, 21.903], [8.342, 6.237, 14.785], [8.144, 5.898, 21.905], [8.064, 6.128, 19.756], [8.154, 2.414, 21.905], [0.178, 9.398, 22.092], [5.981, 4.496, 16.543], [3.886, 7.569, 20.178], [1.645, 2.403, 23.483], [8.184, 7.651, 23.856], [1.826, 0.862, 13.437], [5.742, 7.658, 23.92], [1.622, 5.789, 15.663], [8.568, 9.458, 19.68], [1.836, 0.616, 19.358], [6.563, 2.82, 18.866], [4.307, 4.154, 22.39], [6.896, 2.406, 23.487], [5.424, 9.403, 22.099], [9.445, 9.54, 17.95], [7.189, 8.008, 18.936], [9.113, 4.229, 20.195], [9.318, 7.634, 20.311], [4.047, 2.404, 18.137], [8.54, 9.771, 15.28], [0.492, 7.651, 23.915], [5.17, 4.18, 18.314], [5.747, 0.654, 23.913], [9.559, 7.649, 22.388], [5.74, 4.154, 23.919], [5.277, 7.484, 18.339], [4.313, 0.656, 22.387], [2.932, 7.651, 23.858], [6.891, 5.903, 23.491], [5.428, 2.407, 22.098], [8.318, 2.249, 19.698], [5.42, 5.906, 22.104], [3.05, 9.557, 19.697], [2.901, 9.402, 21.902], [2.719, 5.772, 19.779], [9.465, 6.282, 13.147], [9.484, 0.692, 20.316], [1.644, 9.398, 23.483], [7.194, 0.434, 19.275], [8.153, 9.401, 21.903], [2.836, 2.251, 19.786], [0.49, 4.15, 23.917], [9.564, 0.65, 22.385], [6.894, 9.403, 23.485], [4.269, 0.712, 20.264], [1.586, 3.765, 19.518], [1.64, 5.898, 23.487], [3.842, 5.84, 18.077], [5.535, 0.888, 18.233], [8.8, 5.646, 17.966], [1.042, 0.341, 11.206], [8.843, 4.541, 12.547], [5.92, 7.396, 16.499], [5.225, 5.847, 14.854], [0.524, 4.372, 16.573], [6.169, 5.733, 19.253], [2.95, 7.231, 12.578], [4.69, 9.483, 18.398], [2.644, 2.979, 13.406], [2.851, 9.327, 13.884], [7.029, 0.658, 14.325], [10.088, 0.661, 16.417], [8.436, 7.876, 16.524], [8.244, 4.029, 15.918], [8.855, 10.471, 11.715], [8.72, 2.012, 15.154], [6.695, 3.893, 13.958], [8.696, 7.835, 12.181], [0.645, 5.826, 14.046]]}, "structure_after_r2SCAN": {"cell_angstrom": [10.5, 10.5, 29.0], "elements": "O Si O O Si O O O O O O O Si Si O O Si Si O O Si O O O O O O Si Si O Si Si O Si Si Si O Si O O O Si Si O O O O O Si Si O O Si Si O O O O O O Si O O O O Si O O O O Si O O O O Hf O O Hf O O O O O O O Hf O O O O O O Hf O O O O Hf O O O Hf Hf O O Hf Hf O O O O O O O O Hf O Hf O Hf Hf O Hf O Hf O Hf O Hf Hf O Hf O O Hf O Hf Hf O O Hf O Hf O La O O Pm O O O O La Pm Pm La La Pm O O O O O", "tags": "11101010001001110000010010011111101100010101111100010010000101001011001012222211221111222121212211221211112221111112122212222121211121212221121111111111111111111111", "positions_angstrom": [[4.674, 5.713, 9.704], [1.109, 8.575, 16.343], [0.587, 6.31, 11.396], [10.174, 3.996, 5.08], [4.311, 1.857, 10.839], [6.128, 1.006, 5.557], [5.611, 1.459, 9.99], [4.032, 7.667, 8.181], [0.287, 7.834, 7.395], [8.171, 8.088, 7.745], [3.092, 0.883, 10.579], [9.475, 1.37, 5.471], [5.433, 10.312, 6.452], [3.563, 4.588, 9.369], [9.503, 8.803, 9.793], [8.041, 1.203, 9.423], [9.619, 8.668, 8.145], [2.504, 10.096, 6.713], [2.319, 4.42, 5.458], [2.261, 8.677, 5.911], [0.765, 8.012, 5.851], [7.001, 6.896, 9.829], [1.303, 0.606, 6.34], [10.314, 9.224, 5.24], [6.532, 4.554, 11.0], [5.412, 8.695, 6.134], [7.575, 3.194, 5.381], [1.759, 7.495, 11.655], [5.451, 8.677, 11.579], [2.17, 5.256, 9.76], [5.937, 5.988, 10.629], [8.619, 1.474, 10.924], [10.252, 4.37, 9.695], [4.936, 7.294, 6.877], [7.283, 3.853, 12.258], [0.939, 4.816, 10.702], [6.409, 2.52, 7.684], [6.594, 1.3, 8.745], [6.242, 6.45, 7.324], [7.527, 2.258, 11.884], [8.523, 5.543, 8.303], [8.49, 9.005, 11.124], [10.264, 0.127, 6.124], [6.88, 9.21, 10.998], [10.068, 2.04, 10.82], [1.073, 8.782, 12.376], [3.865, 3.335, 10.304], [5.62, 7.005, 11.885], [9.132, 2.937, 5.788], [0.816, 5.0, 5.712], [6.099, 10.469, 7.935], [2.083, 8.049, 10.12], [6.217, 2.586, 6.059], [9.75, 4.507, 8.177], [-0.031, 7.475, 15.984], [9.269, 3.171, 7.392], [0.504, 5.069, 7.31], [4.152, 6.164, 6.0], [0.719, 6.55, 5.147], [4.446, 8.957, 10.34], [3.755, 4.588, 6.231], [1.39, 3.785, 11.812], [2.544, 9.824, 8.305], [3.454, 4.271, 7.795], [3.067, 4.938, 14.748], [7.463, 6.754, 8.317], [4.638, 1.985, 12.426], [5.044, 9.375, 12.967], [3.888, 0.28, 6.311], [4.923, 3.544, 5.732], [3.297, 8.652, 9.237], [9.679, 10.195, 7.587], [1.411, 8.737, 17.912], [2.356, 2.566, 21.356], [-0.37, 2.558, 21.551], [3.76, 7.808, 21.847], [2.388, 0.809, 23.308], [7.64, 0.81, 23.308], [10.022, 4.603, 18.053], [3.548, 4.305, 19.682], [-0.376, 6.054, 21.556], [7.634, 4.309, 23.322], [0.475, 6.296, 18.492], [1.02, 9.97, 15.545], [5.206, 0.992, 15.766], [8.849, 2.807, 17.544], [9.007, 4.305, 21.847], [2.384, 4.306, 23.317], [-0.05, 0.803, 23.366], [2.438, 7.811, 15.643], [2.348, 6.052, 21.359], [8.072, 6.178, 14.51], [7.598, 6.052, 21.361], [7.5, 6.27, 19.207], [7.607, 2.568, 21.361], [-0.369, 9.553, 21.548], [5.511, 4.698, 16.039], [3.374, 7.726, 19.632], [1.098, 2.557, 22.939], [7.637, 7.806, 23.312], [1.841, 0.895, 13.252], [5.196, 7.812, 23.376], [1.497, 5.855, 15.585], [8.008, 9.61, 19.109], [1.296, 0.816, 18.886], [6.002, 2.966, 18.264], [3.76, 4.309, 21.846], [6.349, 2.56, 22.944], [4.877, 9.557, 21.555], [8.964, 9.658, 17.439], [6.629, 8.166, 18.35], [8.538, 4.364, 19.69], [8.742, 7.777, 19.764], [3.457, 2.589, 17.565], [7.977, 9.938, 14.823], [-0.054, 7.806, 23.371], [4.612, 4.344, 17.734], [5.2, 0.809, 23.369], [9.012, 7.804, 21.844], [5.193, 4.309, 23.375], [4.728, 7.652, 17.719], [3.766, 0.811, 21.843], [2.385, 7.805, 23.314], [6.344, 6.058, 22.947], [4.881, 2.561, 21.554], [7.736, 2.397, 19.148], [4.874, 6.06, 21.56], [2.496, 9.73, 19.185], [2.355, 9.556, 21.358], [2.188, 5.931, 19.276], [9.41, 6.204, 13.052], [8.892, 0.848, 19.774], [1.097, 9.553, 22.939], [6.653, 0.583, 18.604], [7.607, 9.556, 21.359], [2.292, 2.442, 19.254], [-0.057, 4.304, 23.373], [9.017, 0.805, 21.841], [6.347, 9.557, 22.941], [3.75, 0.903, 19.706], [1.008, 3.967, 19.269], [1.093, 6.053, 22.943], [3.224, 5.962, 17.507], [4.926, 1.053, 17.666], [8.315, 5.74, 17.467], [1.021, 0.362, 11.091], [8.746, 4.519, 12.356], [5.417, 7.535, 15.9], [4.917, 6.075, 14.213], [0.475, 4.315, 16.366], [5.604, 5.906, 18.666], [3.012, 7.18, 12.612], [4.084, 9.635, 17.815], [2.688, 2.962, 13.405], [2.729, 9.402, 13.875], [6.46, 0.848, 13.894], [9.527, 0.839, 15.891], [7.98, 8.012, 15.998], [7.637, 4.164, 15.63], [8.876, 10.504, 11.666], [8.089, 2.183, 14.771], [6.349, 4.132, 13.541], [8.787, 7.862, 12.173], [0.535, 5.709, 13.952]]}, "notes_on_the_results": {"known_limit": "Where our DFT code holds a lanthanide's 4f shell in the core, it uses pslibrary's PAW files with an added f projector. That projector was set by agreement with VASP, so a repeat in VASP isn't wholly independent. "}, "run_times": ["melt and quench of 2 cells with the learned potential PET-MAD, 64 runs (164 atoms): 2,078 to 4,706 s each on 4 vCPUs (AMD EPYC, Intel Xeon).", "r²SCAN relaxation in our DFT code, 128 runs (164 atoms): 149 to 1,070 s each on 16 vCPUs (AMD EPYC, Intel Xeon).", "HSE06 single point in our DFT code, 4 runs (164 atoms): 526 to 915 s each on 16 vCPUs (AMD EPYC, Intel Xeon)."]}